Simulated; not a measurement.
{"formula": "CsNp2F8", "space_group": "C2/m", "property": "band gap", "method": {"name": "HSE06, without phonons or spin–orbit coupling", "program": "dft", "known_error": "We have no test on such magnets, and in our tests on four magnetic dioxides of actinides HSE06 missed the measured gap by 0.3 eV on average."}, "notes": ["The least direct gap is taken within one spin.", "HSE06 with spin–orbit coupling isn't set up here for magnets.", "Spin–orbit coupling, which is left out, splits a partly filled f shell, and may change this gap markedly.", "Coordinates of k are in the reciprocal axes of the conventional cell.", "The remaining notes are on the crystal's structure and ground state.", "A partly filled 5f shell has several states in r²SCAN, and a calculation can end in one that is up to 0.1 eV per atom above the lowest, with another gap and another ranking of the magnetic orders.", "The ground state's moments on neptunium are the spins alone, without the orbital moments that spin–orbit coupling brings. The real moments on neptunium, and their order, may be quite different, or they may vanish.", "r²SCAN can give a metal moments that are too large, or that the real one lacks, and can choose the wrong order."], "caution": "The crystal's structure or ground state is in some doubt; see the notes after the results.", "structure": {"cell": {"a": 7.254, "b": 11.236, "c": 4.52, "beta": 98.05}, "sites": [["Cs", "2a", 0, 0, 0], ["Np", "4h", 0, 0.3243, 0.5], ["F", "4g", 0, 0.2755, 0], ["F", "4i", 0.4063, 0, 0.2462], ["F", "8j", 0.1894, 0.1508, 0.5653]], "relaxed_in": "r²SCAN", "starting_structure": "a calculated one from the Alexandria database"}, "values": {"band_gap_eV": 0.09, "gap_type": "indirect", "valence_top_at": "zone-boundary point k = (0.5, 0.5, −0.5)", "conduction_bottom_at": "zone-boundary point k = (0.5, 0.5, 0)", "least_direct_gap_eV": 0.12, "least_direct_gap_at": "zone-boundary point k = (0.5, 0.5, −0.5)", "band_gap_with_spin_orbit_eV": null}, "ground_state": {"method": "r²SCAN", "program": "dft", "energy_above_hull_meV_per_atom": 0, "band_gap_eV": 0.0, "band_gap_with_spin_orbit_eV": 0.0, "magnetic_order": "ferromagnetic", "kind_of_order_is_decided_in_this_method": false}, "notes_on_the_results": {"notes": ["Both edges belong to the majority spin.", "The remaining notes are on the crystal's structure and ground state.", "The magnetic order is undecided, since the lowest states are too close to rank with confidence.", "A distortion to a lower symmetry strains the crystal by up to 0.2% and shifts atoms by up to 0.03 Å, which is averaged out in the structure that is given.", "The ground state's Fermi level lies about 0.1 eV above a gap of about 0.5 eV, with 1 electron between them for every 11 atoms, and about 0.1 eV below a gap of about 1.0 eV, with 1 hole between them for every 11 atoms. r²SCAN puts the filled 5f levels of neptunium too high and the empty ones too low, which can close a gap, and then makes its magnetic order unreliable. Such salts are usually insulators, so the real crystal may well have a gap."]}, "run_times": {"this_property": ["HSE06 single point with band energies, 3 runs (11 atoms, 96 k-points, spin-polarised): from 10 min to 16 min (both of those: bands at 4 k-points) on 16 vCPUs (AMD EPYC), summing to 41 min.", "PBEsol+U single point, 2 runs (11 atoms, 18 k-points, spin-polarised): 19 to 49 s each on 4 vCPUs (Intel Xeon).", "PBEsol+U search for the lowest filling of the orbitals (11 atoms, 18 k-points, spin-polarised, light settings): 75 s on 4 vCPUs (Intel Xeon).", "Together these used 11 vCPU-hours."]}}